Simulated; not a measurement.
{"formula": "HgFeF6", "space_group": "P-1", "property": "relaxed structure and formation energy", "method": {"name": "r²SCAN+U (U = 2.5 eV on Fe)", "program": "dft", "known_error": "On oxides and halides with a U in our tests, it missed measured formation enthalpies by 0.03 eV per atom and volumes by 1% on average. Its competing phases and elements may have used any of our builds. Put on one zero, their energies agreed within 0.13 meV per atom in nine of ten, but about one magnetic run in fifty ended in another state."}, "notes": ["A learned potential took the relaxation's first steps, and DFT finished it. No distortion of lower symmetry was looked for, except any that an order of spins or orbitals brings, so the crystal may be unstable against one.", "The values with spin–orbit coupling rest on a further run, with no atom moved and the spins started along c. All the others leave it out.", "The hull is built from a list of measured and predicted phases of these elements, in the same method. Most of those were relaxed by a learned potential and then loosely by DFT, which in a few left the potential's cell as it was.", "The energies of the metals with a U, and of O₂, F₂ and Cl₂, each have a shift that is fitted to measured formation enthalpies.", "In our tests on fluorides of Cr and Co, the method favoured the metal's higher valence by about 0.2 eV per metal atom, which bears on the energy above the hull.", "A label such as F1 counts that element's sites, in the structure's order.", "The formation energy is relative to solid Hg, Fe's fitted energy and F₂'s fitted energy.", "Its gap is called direct or indirect in the zone of the magnetic cell, which is twice as large as the crystal's primitive cell and folds its bands.", "In our tests on five chlorides and bromides, the gap in r²SCAN with a U was up to 1.5 eV too narrow. We have tested no fluoride, whose gap may be several eV too narrow.", "r²SCAN+U can choose the wrong magnetic order, or give one to a crystal that really has none.", "With a U, an order of the d orbitals can distort a crystal far more than it really does."], "caution": "Some of these results are doubtful; see the notes after them.", "structure": {"cell": {"a": 5.093, "b": 5.155, "c": 5.489, "alpha": 65.54, "beta": 67.44, "gamma": 61.76}, "sites": [["Hg", "1a", 0, 0, 0], ["Fe", "1h", 0.5, 0.5, 0.5], ["F", "2i", 0.1555, 0.4414, 0.7154], ["F", "2i", 0.2611, 0.8935, 0.2634], ["F", "2i", 0.466, 0.7044, 0.7114]], "relaxed_in": "r²SCAN+U (U = 2.5 eV on Fe)", "before_relaxation": {"source": "a calculated one, made by putting other elements into a structure from the Materials Project or the Crystallography Open Database and relaxing it with the learned potential PET-OMat", "space_group": "R-3", "cell": {"a": 5.444, "c": 14.446}, "sites": [["Hg", "3a", 0, 0, 0], ["Fe", "3b", 0, 0, 0.5], ["F", "18f", 0.0287, 0.3992, 0.2433]]}}, "values": {"formation_energy_eV_per_atom": -1.935, "energy_above_hull_meV_per_atom": 28, "band_gap_eV": 0.92, "gap_is_direct": false, "least_direct_gap_eV": 1.02, "density_g_per_cm3": 5.48, "volume_Å3_per_atom": 14.04, "magnetic_order": "antiferromagnetic", "kind_of_order_is_decided_in_this_method": false, "net_moment_μB_per_formula_unit": 0.0, "formation_energy_with_spin_orbit_eV_per_atom": -1.929, "band_gap_with_spin_orbit_eV": 0.86, "dimensions_of_bonding": 1, "is_polar": false, "nearest_neighbours_Å": {"Fe–F": 1.78, "Hg–F": 2.07}, "neighbours": {"Hg": "6 F (2 at 2.07, 2 at 2.46 and 2 at 2.48 Å, the nearest two 180° apart)", "Fe": "6 F (4 at 1.78 and 2 at 1.99 Å) [FeF₆ octahedron, uneven bonds]", "F1": "1 Fe at 1.78 Å and 1 Hg at 2.46 Å (Fe–F–Hg 137°)", "F2": "1 Fe at 1.99 Å and 1 Hg at 2.07 Å (Fe–F–Hg 134°)", "F3": "1 Fe at 1.78 Å and 1 Hg at 2.48 Å (Fe–F–Hg 129°)"}, "shortest_distances_of_other_pairs_Å": {"Hg–Fe": 3.74}, "lowest_mixture_of_other_formulas": [{"formula": "FeF3", "space_group": "R-3c", "share_of_atoms": 0.5, "formation_energy_eV_per_atom": -2.638, "structure_is_from": "the Materials Project"}, {"formula": "HgF4", "space_group": "P2_1/c", "share_of_atoms": 0.312, "formation_energy_eV_per_atom": -1.084, "structure_is_from": "our own calculations"}, {"formula": "HgF2", "space_group": "Fm-3m", "share_of_atoms": 0.188, "formation_energy_eV_per_atom": -1.628, "structure_is_from": "the Materials Project"}], "energy_above_that_mixture_meV_per_atom": 28}, "notes_on_the_results": {"notes": ["The crystal's relaxation began in space group R-3 with 8 atoms in the primitive cell, and didn't keep that symmetry.", "Through its 6 F, Hg shares corners with 6 Fe. Through its 6 F, Fe shares corners with 6 Hg.", "The strongest bonds, judged by their lengths, form chains, and the shortest contact between those is Hg–F at 2.46 Å.", "Another structure of this formula, one built by analogy with a form of ZnFeF₆, in space group R-3, lies 7 meV per atom above the crystal.", "The relaxed crystal is itself among the listed phases, one from OQMD.", "The magnetic order is undecided, since the lowest states are too close to rank with confidence.", "The gap depends on the order: in r²SCAN+U and on the same k-points, another state, with a net moment of 4.0 μB per formula unit, has a gap that is 0.31 eV narrower.", "Against the structure on which the magnetic orders were first compared, the lowest one's relaxation strains the crystal by up to 5.4% and shifts atoms by up to 0.17 Å.", "Occupations of the d shells' natural orbitals, out of 1 for each spin, with U = 2.5 eV on Fe: Fe, majority 0.99 × 4, 0.63 and minority 0.33, 0.24, 0.17, 0.13 × 2.", "The electrons with a U may settle in several states, and this is the lowest that a search found in this cell. The orbitals with a U have less symmetry than the starting structure, and the atoms were free to follow."]}, "run_times": {"relaxation_and_ground_state": ["r²SCAN+U single point, 12 runs: from 5 s (8 atoms, 98 k-points, spin-polarised) to 16 s (8 atoms, 100 k-points, spin-polarised) on 4 vCPUs (AMD EPYC), summing to 94 s.", "r²SCAN+U single point, 25 runs (spin-polarised): from 4 s (8 atoms, 180 k-points, light settings) to 45 s (32 atoms, 128 k-points, light settings) on 16 vCPUs, summing to 4.9 min.", "r²SCAN+U search for the lowest filling of the orbitals, 3 runs (spin-polarised, light settings): from 3 s (8 atoms, 25 k-points) to 5 s (16 atoms, 12 k-points) on 4 vCPUs (AMD EPYC), summing to 13 s.", "r²SCAN+U relaxation, 16 runs (spin-polarised): from 11 s (8 atoms, 7×7×7 k-mesh, 5 steps) to 2.3 min (32 atoms, 84 k-points, 17 steps) on 16 vCPUs, summing to 12 min.", "r²SCAN+U single point, 2 runs (8 atoms): 6 s (6×6×6 k-mesh, light settings) and 9 s (98 k-points, spin-polarised) on 4 vCPUs (AMD EPYC).", "r²SCAN+U single point with band energies, 3 runs (16 atoms, spin-polarised): from 12 s (60 k-points, bands at 15 k-points) to 32 s (192 k-points, bands at 306 k-points) on 16 vCPUs (AMD EPYC), summing to 64 s.", "r²SCAN+U+SOC single point with band energies (16 atoms, 60 k-points, bands at 15 k-points): 28 s on 16 vCPUs (AMD EPYC).", "Together these used 5.1 vCPU-hours."]}}